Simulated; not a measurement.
{"formula": "C4H2Cl2N2S", "space_group": "P2_1/c", "property": "effective masses", "method": {"name": "r²SCAN+rVV10 without spin–orbit coupling or phonons, as the bare bands' conductivity masses, averaged over each edge's carriers at 300 K", "program": "The DFT code and BoltzTraP2 26.3.1"}, "notes": ["A carrier's mass is the harmonic mean over directions.", "The distance to the next band is the least at one k-point, among the states within 0.1 eV of the edge.", "Coordinates of k are in the reciprocal axes of the conventional cell.", "The remaining notes are on the crystal's structure and ground state.", "In a crystal of molecules, the gap in r²SCAN+rVV10 was typically 35 to 45% narrower than by G₀W₀ in our tests."], "caution": "Some of these results are doubtful; see the notes after them.", "values": {"electron_mass_mₑ": 7.7, "electron_masses_by_direction_mₑ": {"at 13° from [101]": 5.9, "at 27° from a": 8.7, "along b": 9.5}, "electron_density_of_states_mass_mₑ": 7.8, "effective_density_of_conduction_states_at_300_K_per_cm3": 5.5e+20, "conduction_bottom_at": "near k = (0.14, 0.04, −0.19)", "distance_to_the_next_conduction_band_eV": 0.0, "hole_mass_mₑ": 8.5, "hole_masses_by_direction_mₑ": {"at 3° from the normal to the ab plane": 5.7, "along b": 10, "at 3° from a": 13}, "hole_density_of_states_mass_mₑ": 8.8, "effective_density_of_valence_states_at_300_K_per_cm3": 6.5e+20, "valence_top_at": "near k = (0.39, 0, −0.1)", "distance_to_the_next_valence_band_eV": 0.0}, "structure": {"cell": {"a": 3.752, "b": 17.541, "c": 9.522, "beta": 98.4}, "sites": [["C", "4e", 0.0397, 0.0587, 0.2798], ["C", "4e", 0.0585, 0.1965, 0.3261], ["C", "4e", 0.092, 0.6346, 0.2686], ["C", "4e", 0.325, 0.6462, 0.3882], ["H", "4e", 0.4169, 0.7026, 0.4218], ["H", "4e", 0.4245, 0.5985, 0.4544], ["N", "4e", 0.2531, 0.042, 0.3923], ["N", "4e", 0.2719, 0.1904, 0.4428], ["S", "4e", 0.4182, 0.1074, 0.5071], ["Cl", "4e", 0.065, 0.7111, 0.726], ["Cl", "4e", 0.1094, 0.0182, 0.8284]], "relaxed_in": "r²SCAN+rVV10", "starting_structure": "a measured one from the Crystallography Open Database"}, "ground_state": {"method": "r²SCAN+rVV10", "program": "dft", "energy_above_hull_meV_per_atom": 357, "magnetic_order": "none"}, "notes_on_the_results": {"notes": ["HSE06 puts the conduction bottom at Γ, so the electrons' masses may differ from these.", "A check of the slopes at some points suggests that the interpolation makes the holes about 10% too heavy."], "on_the_method": {"known_error": "We have no test on crystals of molecules or on bands as narrow as its electrons' and holes', whose masses depend strongly on the functional, and whose real carriers often hop as small polarons."}}, "run_times": {"this_property": ["r²SCAN+rVV10 single point with band energies, 6 runs (44 atoms, 16 k-points): from 13 s (bands at 2 k-points) to 95 s (bands at 320 k-points) on 16 vCPUs (Intel Xeon), summing to 5.5 min.", "BoltzTraP2, band interpolation and Boltzmann transport (44 atoms, 12 bands, 468 irreducible k-points): 6 s on 4 vCPUs (AMD EPYC).", "Together these used 89 vCPU-minutes."]}}